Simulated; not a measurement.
{"title": "A matched pair for the selective deposition of Mo: MoO₂Cl₂, with aniline as the inhibitor, on Mo(110) and on InGaZnO₄", "precursor": "MoO₂Cl₂ [dichlorodioxomolybdenum]", "inhibitor": "aniline", "co-reactant": "H₂ [hydrogen]", "series": ["Selective deposition: MoO₂Cl₂ [dichlorodioxomolybdenum], after aniline, on two surfaces. The first is bare Mo(110), and the second is each member in turn"], "method": "Plane-wave PAW DFT, on periodic slabs. Learned potentials quenched any glass and proposed the poses and paths, and r²SCAN+rVV10 refined the lowest, so it gives the structures, bond lengths and charges. The other functionals' energies are single points on those structures, with hybrids only where the slab has a gap. A lower pose or path may exist, and only a few sorts of first reaction were searched. On a layer those were up to three sorts at what is left of the surface, and one attack on the inhibitor.", "known_errors": "Such calculations failed our test of whether they predict a measured selectivity. A kinetic rule, which we fixed beforehand, turned their energies into a call of growth on one surface, on the other, or with no selectivity. It was right for 22 of 50 published cases (44%), where always saying “no selectivity” is right for 25. Of the 25 selective cases it got 6 and had 3 backwards, and it called 9 of the other 25 selective. Where all the functionals agreed it was right for 19 of 38. On 24 further cases it got 11, as does that same guess. This tests the slabs, the energies and that rule together, and says nothing of any one energy's accuracy. The simpler comparisons of rates that are given here weren't tested themselves, and neither they nor the methods' agreement should be read as a forecast of whether or where a film grows. Each surface is one small, ideal patch, which is taken to stay as it is. A rate is that of the most reactive site that was found, however scarce, so a face with few such sites can seem as reactive as one with many. Steps, grain boundaries, dirt, later reactions, the precursor's decomposition in the gas and the growth of nuclei are left out, so a ratio of first steps' rates isn't a film's selectivity. This method's transition states missed our check against measurements: r²SCAN+rVV10 put 18 of 19, mostly of small molecules on silicon and metals, lower against the gas than experiments do, and was off by 0.38 eV on average (76% of their mean size, or 3.7 decades in a rate at 250 °C), and rev-vdW-DF2 by 0.30 eV (59%). A second check judged r²SCAN+rVV10's mean errors by pass marks that we fixed beforehand. Its measurements are mostly of small molecules, and its desorptions mostly of weakly bound ones, near 200 K. The 55 free-energy barriers to desorption from metals were 22% off, mostly too high, which passes, but is no better than guessing one value for all (rev-vdW-DF2 was 30% off, mostly too low, and misses). Without Au and Ag r²SCAN+rVV10's error is 32%, which would miss. The 31 on bare oxides and graphite were 18% off, which passes (rev-vdW-DF2 was 29% off, and misses). The 20 prefactors of desorption were 1.5 decades off, mostly too high, which only just passes, but is no better than guessing one value for all. The 16 free-energy barriers to a first reaction on metals were 26% off, mostly too low, which misses (rev-vdW-DF2 was 26% off, mostly too low, and misses). The 14 free-energy barriers to a layer's decomposition on metals were 51% off, mostly too high, which misses, and is no better than guessing one value for all (rev-vdW-DF2 was 50% off, and misses). The worst was four times too high, in a perfect layer that left its fragments no free site, and 3 more layers gave no value. The 10 chances that a precursor reacts at a collision were 4.2 decades off, too high in 8, which misses, and is no better than guessing one value for all (rev-vdW-DF2 was 4.0 decades off, too high in 8, and misses). About half of those references are our estimates from the dose that saturates a face, whereas the calculation is for its best site. The 12 chances that H₂ or CH₄ reacts at a collision with a metal were 1.6 decades off, too high in 12, which passes (rev-vdW-DF2 was 1.0 decades off, too high in 10, and passes). The 43 full layers' densities were 27% off, which misses. On metals the outcome was right for 42 of 43 molecules that react on heating, and 18 of 27 that leave whole, which misses. Another 5 of its slowest cases hadn't ended. No rate was checked for a precursor of Mo, Ru or Hf, on a native oxide, or for any precursor on a layer. The InGaZnO₄ slab isn't in its lowest form. The values here count from the slab as it was prepared, unless they say otherwise.", "definitions": "Energies are electronic ones, in eV, with no zero-point term. A binding energy, a top and a reaction energy count from the surface and the molecule apart, and are negative where they lie lower. A reaction's top is its highest saddle, or what stands in for one, and its products may lie higher still. Its barrier is that top above the whole molecule's bound state, as it's given. No barrier was searched between that state and the gas or a path's start, so the desorption barrier is taken as the binding's size. A reaction's values are those of the site where its path was followed, and its product may lie lower at another. A table of the fastest reaction's rates takes each method's own fastest at each temperature. But on a layer each reaction's way in from the gas was followed too, and gives the top where it's the harder step. A layer's loss counts from the intact layer, with any co-reactant apart. It's that of one of the better-held molecules, so a weaker one may go sooner, and the last ones later. A method that has no value for it is given r²SCAN+rVV10's in the fates. Those and the uptakes are a freshly dosed layer's, before any co-reactant. A star marks what is bound to the surface, and ·H a molecule or ligand that has taken up a hydrogen.", "rates": {"about": "Rates are by transition-state theory, from each named method's energies on r²SCAN+rVV10's structures, with a value for each temperature. The spread is the range of the methods' logarithms. rev-vdW-DF2 and optB88-vdW are close kin, so their agreement shows little. Gases are ideal, with their translation, rigid rotation, symmetry number and spin. Calculated vibrations are r²SCAN+rVV10's harmonic ones, of the whole molecule and of the surface's light atoms that it engages. A small imaginary one counts as real, and any under 50 cm⁻¹ is raised to that. Vibrations from the clean face are r²SCAN+rVV10's harmonic ones for the same sort of state without the inhibitor, so they leave out any entropy that crowding takes. Estimated vibrations come from a rule of ours, which turns a gas's rigid motions into soft vibrations and is fitted to calculated ones, so their prefactors are only typical ones. On 919 calculated states, most of them outside that fit, it misses the free energy's thermal part by 12% on average (about 13-fold in a rate at 280 °C), and by far more with bulky ligands, so it's shifted to match a like calculated state where there is one. Every site is taken to cover 0.2 nm², to match the calculated one, to ignore its neighbours and to trap each molecule that strikes it while it's empty. Desorption follows from that by detailed balance. “At once” marks a constant over kT/h, about 10¹³ s⁻¹, where this theory fails and no spread is given. A reaction's rate is how fast an unreacted site is converted for good, if that were its only reaction. A product can fall back until its by-product leaves, or until a further step uses it up, which is assumed to take a second. Only the time that a site spends unreacted is counted, so a rate can exceed that step's. A reaction with no barrier, whose product lies below the bound molecule, is taken straight from the gas, with no wait as that molecule, so its rate is an upper limit. A layer's group that leaves as a molecule counts as lost only once it's in the gas. An H atom that splits off an arriving molecule on a metal is assumed not to return. The rate includes the wait for a molecule, so it can't exceed the collisions, and methods that all reach that limit may still differ on the barrier. Tunnelling, other conformers and a weakly bound molecule's free gliding are left out, so the spread isn't the whole error. These are single steps on an ideal face, and not rates of growth.", "celsius": [250, 400, 550], "pressures_Pa": {"precursor": 10, "inhibitor": 100, "co-reactant": 100}}, "surfaces": {"Mo(110)": {"is": "bare Mo(110)", "work_function_eV": {"r²SCAN+rVV10": 4.74}}, "InGaZnO₄": {"is": "amorphous InGaZnO₄ with 6.9 OH per nm²", "note": "This is one patch of 1.2 nm² of one glass, whose sites differ from each other and from other patches'.", "slab's_band_edges_from_the_vacuum_eV": {"r²SCAN+rVV10": {"highest_filled": -5.87, "lowest_empty": -3.96}, "HSE06-D3(BJ)": {"highest_filled": -6.7, "lowest_empty": -3.64}}}}, "precursor_on_the_clean_surfaces": {"Mo(110)": {"doubts": ["Some of these results are doubtful; see the notes after them."], "whole_molecule": {"held_by": "4 bonds between its Mo and the face's Mo, 4 bonds between its O and the face's Mo and 5 bonds between its Cl and the face's Mo", "shortest_distances_Å": {"its Mo to the face's Mo": 2.39, "its O to the face's Mo": 1.91, "its Cl to the face's Mo": 2.51}, "its_most_stretched_bond": "Mo–Cl, by 27%", "bader_charge_of_the_bound_molecule_e": -2.42, "binding_energy_eV": {"r²SCAN+rVV10": -5.06, "rev-vdW-DF2": -4.54, "optB88-vdW": -4.52, "spread": "0.54 eV (11%)"}, "vibrations": "calculated", "desorption": {"log10_prefactor_per_second_at_400_C": 17.6, "log10_rate_constant_per_second": {"r²SCAN+rVV10": [-30.1, -19.5, -12.7], "rev-vdW-DF2": [-25.1, -15.5, -9.5], "optB88-vdW": [-24.9, -15.4, -9.4], "spread": [5.2, 4.1, 3.3]}}}, "fastest_reaction_by_r²SCAN+rVV10_at_400_C": {"equation": "MoO₂Cl₂ → MoO₂Cl* + Cl*", "doubts": ["Some of these results are doubtful; see the notes after them."], "sort": "scission of its Mo–Cl bond", "bader_charge_of_the_gas's_atoms_at_its_end_e": -2.71, "reaction_energy_eV": {"r²SCAN+rVV10": -5.98, "rev-vdW-DF2": -5.35, "optB88-vdW": -5.3, "spread": "0.68 eV (11%)"}, "vibrations": "calculated", "notes_on_the_results": {"doubts": ["No barrier was found on the path to its product, so its rate is an upper limit.", "Its reaction energy is that of a lower form of the product, to which no way was calculated."]}}, "other_reactions": [{"equation": "MoO₂Cl₂ → MoOCl* + O* + Cl*, in which further bonds part too", "doubts": ["Some of these results are doubtful; see the notes after them."], "r²SCAN+rVV10": {"reaction_energy_eV": -6.15}, "notes_on_the_results": {"doubts": ["Another proposed path, which might be lower, came to nothing in DFT.", "One of its bonds parts where no saddle was located, so its saddle is that of another stage.", "Bonds other than its own changed too, and the energies include that."]}}], "notes_on_the_results": {"doubts": ["The bound molecule has a bond far longer than in the gas (Mo–Cl, by 27%), so it's only loosely called whole.", "The single point of the bound molecule has a force of 0.18 eV/Å, where the run that made its structure had 0.02. That run had no spin, and the single point has moments."]}}, "InGaZnO₄": {"cell": "1.16 nm², 105 atoms before the gas, 1×1 k-points and 540 eV", "doubts": ["Some of these results are doubtful; see the notes after them."], "whole_molecule": {"held_by": "2 bonds between its Mo and the face's O, 1 bond between its Cl and the face's Ga, 1 hydrogen bond between its O and the face's H and 1 hydrogen bond between its Cl and the face's H", "shortest_distances_Å": {"its Mo to the face's O": 2.0, "its Cl to the face's Ga": 2.28, "its O to the face's H": 1.82}, "its_most_stretched_bond": "Mo–Cl, by 22%", "bader_charge_of_the_bound_molecule_e": -0.16, "binding_energy_eV": {"r²SCAN+rVV10": -2.09, "rev-vdW-DF2": -1.61, "optB88-vdW": -1.85, "HSE06-D3(BJ)": -2.06, "ωB97M-V": -2.06, "spread": "0.48 eV (23%)"}, "vibrations": "calculated", "desorption": {"log10_prefactor_per_second_at_400_C": 19.1, "log10_rate_constant_per_second": {"r²SCAN+rVV10": [0.2, 4.4, 7.1], "rev-vdW-DF2": [4.8, 8.0, 10.0], "optB88-vdW": [2.5, 6.2, 8.5], "HSE06-D3(BJ)": [0.4, 4.6, 7.2], "ωB97M-V": [0.4, 4.6, 7.2], "spread": [4.6, 3.6, 2.9]}}}, "fastest_reaction_by_r²SCAN+rVV10_at_400_C": {"equation": "MoO₂Cl₂ → MoO₂Cl* + Cl*", "doubts": ["Some of these results are doubtful; see the notes after them."], "sort": "scission of its Mo–Cl bond", "bader_charge_of_the_gas's_atoms_at_its_end_e": -0.25, "reaction_energy_eV": {"r²SCAN+rVV10": -2.18, "rev-vdW-DF2": -1.93, "optB88-vdW": -2.21, "HSE06-D3(BJ)": -2.28, "ωB97M-V": -2.27, "spread": "0.35 eV (16%)"}, "vibrations": "calculated", "notes_on_the_results": {"doubts": ["No barrier was found on the path to its product. By r²SCAN+rVV10 at 400 °C its product mostly falls back, so its rate rests on the assumed further step, and would be higher if that is quicker."]}}, "other_reactions": [{"equation": "O–H* + MoO₂Cl₂ → O–MoOCl₂(OH)*", "doubts": ["Some of these results are doubtful; see the notes after them."], "r²SCAN+rVV10": {"reaction_energy_eV": -1.7}, "notes_on_the_results": {"doubts": ["At 400 °C its product mostly falls back.", "Its top is that of an earlier step, on the one way that DFT traced back from its path's start, and another way might be lower.", "Its reaction energy is that of a lower form of the product, to which no way was calculated."]}}], "notes_on_the_results": {"doubts": ["The bound molecule has a bond far longer than in the gas (Mo–Cl, by 22%), so it's only loosely called whole."]}}}, "inhibitor_on_the_clean_surfaces": {"Mo(110)": {"whole_molecule": {"held_by": "10 bonds between its C and the face's Mo and 1 bond between its N and the face's Mo", "shortest_distances_Å": {"its N to the face's Mo": 2.3}, "its_most_stretched_bond": "C–C, by 5%", "bader_charge_of_the_bound_molecule_e": -0.97, "binding_energy_eV": {"r²SCAN+rVV10": -3.47, "rev-vdW-DF2": -3.16, "optB88-vdW": -2.94, "spread": "0.53 eV (15%)"}, "vibrations": "calculated", "desorption": {"log10_prefactor_per_second_at_400_C": 18.8, "log10_rate_constant_per_second": {"r²SCAN+rVV10": [-14.3, -6.9], "rev-vdW-DF2": [-11.3, -4.6, -0.3], "optB88-vdW": [-9.2, -2.9, 1.0]}}}, "fastest_reaction_by_r²SCAN+rVV10_at_400_C": {"equation": "aniline → NHPh* + H*, by N–H scission", "doubts": ["Some of these results are doubtful; see the notes after them."], "sort": "scission of its N–H bond", "lengths_at_its_top_Å": {"N–H, parting": 1.4}, "bader_charge_of_the_gas's_atoms_at_its_end_e": -1.69, "reaction_energy_eV": {"r²SCAN+rVV10": -3.72, "rev-vdW-DF2": -3.34, "optB88-vdW": -3.16, "spread": "0.56 eV (15%)"}, "vibrations": "calculated", "log10_prefactor_per_second_at_400_C": 13.5, "notes_on_the_results": {"doubts": ["By r²SCAN+rVV10 at 400 °C its H could return within a second, so its rate holds only if that H is carried off.", "Its reaction energy is that of a lower form of the product, to which no way was calculated."]}}, "other_reactions": [{"equation": "aniline → C₆H₆N* + H*, by C–H scission", "r²SCAN+rVV10": {"reaction_energy_eV": -3.48}}]}, "InGaZnO₄": {"cell": "1.16 nm², 105 atoms before the gas, 1×1 k-points and 540 eV", "whole_molecule": {"held_by": "1 bond between its N and the face's Ga and 1 hydrogen bond between its H and the face's O", "shortest_distances_Å": {"its N to the face's Ga": 2.26, "its H to the face's O": 1.95}, "bader_charge_of_the_bound_molecule_e": 0.09, "binding_energy_eV": {"r²SCAN+rVV10": -1.28, "rev-vdW-DF2": -0.99, "optB88-vdW": -1.17, "HSE06-D3(BJ)": -1.2, "ωB97M-V": -1.28, "spread": "0.29 eV (23%)"}, "vibrations": "calculated", "desorption": {"log10_prefactor_per_second_at_400_C": 18.2, "log10_rate_constant_per_second": {"r²SCAN+rVV10": [7.4, 9.8, 11.3], "rev-vdW-DF2": [10.2, 12.0, 13.1], "optB88-vdW": [8.5, 10.7, 12.0], "HSE06-D3(BJ)": [8.1, 10.4, 11.8], "ωB97M-V": [7.3, 9.8, 11.3], "spread": [2.9, 1.8]}}}, "fastest_reaction_by_r²SCAN+rVV10_at_400_C": {"equation": "OH* + aniline → NHPh* + H₂O", "doubts": ["Some of these results are doubtful; see the notes after them."], "sort": "condensation of its N–H with the face's O–H group", "lengths_at_its_top_Å": {"N–H, parting": 1.01, "H–O, forming": 2.07, "Ga–N, forming": 2.8}, "reaction_energy_with_the_by_product_in_the_gas_eV": {"r²SCAN+rVV10": 0.25, "rev-vdW-DF2": 0.36, "optB88-vdW": 0.27, "HSE06-D3(BJ)": 0.12, "spread": "0.24 eV (96%)"}, "desorption_barrier_of_the_by_product_eV": {"r²SCAN+rVV10": 1.1, "rev-vdW-DF2": 0.91, "optB88-vdW": 0.97, "HSE06-D3(BJ)": 0.93, "spread": "0.19 eV (17%)"}, "vibrations": "calculated", "log10_prefactor_per_second_at_400_C": 13.4, "notes_on_the_results": {"doubts": ["Its rate has the by-product leave before the product takes its settled form. If the two go together, the reaction may last more readily than its rate says, by up to 2.1 decades in r²SCAN+rVV10 at 250 °C."]}}, "other_reactions": [{"equation": "aniline → NHPh* + H*, by N–H scission", "r²SCAN+rVV10": {"reaction_energy_eV": -1.29}, "notes_on_the_results": {"doubts": ["At 400 °C its product mostly falls back."]}}]}}, "inhibitor_layers": {"Mo(110)": {"form": "a layer of C₆H₆N from aniline, held by N–Mo and C–Mo bonds (aniline → C₆H₆N* + ½ H₂)", "molecules_in_the_cell": 4, "molecules_per_nm2": 2.6, "height_Å": 2.8, "bonds_to_the_face": {"N–Mo": {"mean_Å": 2.29}, "C–Mo": {"for_each_molecule": 9.5, "mean_Å": 2.43}}, "share_of_the_face_hidden_from_above": 0.93, "widest_opening_from_above_Å": 1.1, "widest_opening_with_one_missing_Å": 4.7, "energy_of_adding_the_first_eV": {"r²SCAN+rVV10": -3.3, "rev-vdW-DF2": -3.06, "optB88-vdW": -2.84, "spread": "0.46 eV (14%)"}, "loss_by_H₂": {"equation": "C₆H₆N* + H₂ → aniline + H*", "doubts": ["Some of these results are doubtful; see the notes after them."], "note": "In r²SCAN+rVV10 its top is crossed far faster than this, and the rate is set by the escape of what leaves.", "reaction_energy_with_the_by_product_adsorbed_eV": {"r²SCAN+rVV10": -0.27, "rev-vdW-DF2": -0.11, "optB88-vdW": -0.04, "spread": "0.23 eV (85%)"}, "reaction_energy_with_the_by_product_in_the_gas_eV": {"r²SCAN+rVV10": 2.42, "optB88-vdW": 2.02}, "the_same_with_the_product_settled_to_a_lower_form_which_the_rates_do_not_use_eV": {"r²SCAN+rVV10": 2.03, "rev-vdW-DF2": 1.83, "optB88-vdW": 1.66, "spread": "0.37 eV (18%)"}, "vibrations": "calculated", "notes_on_the_results": {"doubts": ["A stretch of its way has no located saddle, and a higher one may lie there.", "One of its bonds parts where no saddle was located, so its saddle is that of another stage.", "The layer is crowded, in that its weakest molecule gains 0.5 eV less than a lone one in r²SCAN+rVV10. Any one molecule's loss can relieve that, so a fast loss may only thin the layer."]}}}, "InGaZnO₄": {"form": "a layer of C₆H₆N from aniline, held by N–Ga bonds, in place of some of the face's OH (aniline + OH* → C₆H₆N* + H₂O)", "doubts": ["Some of these results are doubtful; see the notes after them."], "molecules_in_the_cell": 5, "molecules_per_nm2": 4.3, "height_Å": 4.6, "bonds_to_the_face": {"N–Ga": {"for_each_molecule": 0.6, "mean_Å": 1.88}, "N–Zn": {"for_each_molecule": 0.4, "mean_Å": 1.96}, "N–In": {"for_each_molecule": 0.4, "mean_Å": 2.22}}, "hydrogen_bonds": {"the face's O–H to its N": {"for_each_molecule": 0.2, "mean_Å": 2.11}}, "share_of_the_face_hidden_from_above": 0.92, "widest_opening_from_above_Å": 2.0, "widest_opening_with_one_missing_Å": 2.6, "face's_protons_left_in_the_cell": {"O–H": 3}, "energy_of_adding_the_first_eV": {"r²SCAN+rVV10": -0.31, "rev-vdW-DF2": -0.26, "optB88-vdW": -0.41, "HSE06-D3(BJ)": -0.46, "spread": "0.20 eV (65%)"}, "loss_by_heat": {"equation": "C₆H₆N* + H* → aniline", "doubts": ["Some of these results are doubtful; see the notes after them."], "reaction_energy_with_the_by_product_in_the_gas_eV": {"r²SCAN+rVV10": 1.36, "rev-vdW-DF2": 1.39, "optB88-vdW": 1.62, "HSE06-D3(BJ)": 1.48, "spread": "0.26 eV (19%)"}, "vibrations": "calculated", "log10_rate_per_molecule_per_second": {"r²SCAN+rVV10": [-0.2, 2.9, 4.8], "rev-vdW-DF2": [0.4, 3.3, 5.1], "optB88-vdW": [-0.3, 2.8, 4.7], "HSE06-D3(BJ)": [-1.1, 4.2]}, "notes_on_the_results": {"doubts": ["The layer is crowded, in that its weakest molecule gains 0.5 eV less than a lone one in r²SCAN+rVV10. Any one molecule's loss can relieve that, so a fast loss may only thin the layer."]}}, "notes_on_the_results": {"doubts": ["Its first molecule's energy is -0.31 eV in r²SCAN+rVV10, where the separate calculation of its reactions on the clean face gave +0.25, at another site or in another pose or cell."]}}}, "precursor_on_a_full_layer": {"Mo(110)": {"cell": "1.54 nm², with 140 atoms in the slab and its layer, 2×2 k-points and a cutoff of 540 eV", "doubts": ["Some of these results are doubtful; see the notes after them."], "whole_molecule": {"held_by": "the charge that it has traded with the surface, with hydrogen bonding of its O to an inhibitor's H", "shortest_distances_Å": {"its O to an inhibitor's H": 1.97}, "height_of_its_Mo_above_the_undisturbed_layer's_highest_heavy_atom_Å": 2.9, "bader_charge_of_the_bound_molecule_e": -0.64, "binding_energy_eV": {"r²SCAN+rVV10": -1.15, "rev-vdW-DF2": -0.97, "optB88-vdW": -1.16, "spread": "0.19 eV (17%)"}, "vibrations": "estimated", "desorption": {"log10_prefactor_per_second_at_400_C": 16.4, "log10_rate_constant_per_second": {"r²SCAN+rVV10": [6.7, 8.9, 10.3], "rev-vdW-DF2": [8.4, 10.2, 11.3], "optB88-vdW": [6.6, 8.8, 10.2], "spread": [1.8, 1.4, 1.1]}}}, "fastest_reaction_by_r²SCAN+rVV10_at_400_C": {"equation": "[C₆H₅N]H* + MoO₂Cl₂ → [C₆H₅N]MoO₂Cl* + HCl, where the inhibitor's group is in square brackets", "sort": "an attack at the inhibitor's own N–H", "lengths_at_its_top_Å": {"N–H, parting": 1.59, "H–Cl, forming": 1.43, "Mo–N, forming": 1.98}, "reaction_energy_with_the_by_product_in_the_gas_eV": {"r²SCAN+rVV10": 0.08, "rev-vdW-DF2": 0.19, "optB88-vdW": 0.11, "spread": "0.11 eV"}, "desorption_barrier_of_the_by_product_eV": {"r²SCAN+rVV10": 0.6, "rev-vdW-DF2": 0.52, "optB88-vdW": 0.55, "spread": "0.08 eV (13%)"}, "vibrations": "estimated", "log10_prefactor_per_second_at_400_C": 11.5}, "other_reactions": [{"equation": "MoO₂Cl₂ → MoOCl₂* + O*", "doubts": ["Some of these results are doubtful; see the notes after them."], "r²SCAN+rVV10": {"reaction_energy_eV": -1.22}, "notes_on_the_results": {"doubts": ["At 400 °C its product mostly falls back.", "The search moved inhibitors by up to 1.8 Å across the face, and the energies include that. No barrier to those moves was calculated, so the layer may block more than this shows."]}}], "notes_on_the_results": {"doubts": ["The bound precursor is partly or wholly an ion, with no bond to the face or the layer. Such ions repel, so this binding holds only for about one to a cell, and doesn't show that they would fill the sites. No hybrid checked that transfer of charge, which semilocal functionals tend to overstate."]}}, "InGaZnO₄": {"note": "These take the layer as given, though r²SCAN+rVV10 doesn't show it to stay at 400 or 550 °C.", "cell": "1.16 nm², with 160 atoms in the slab and its layer, 1×1 k-points and a cutoff of 540 eV", "not_searched": ["The clean face's reaction O–H* + MoO₂Cl₂ → O–MoOCl₂(OH)* wasn't searched here."], "whole_molecule": {"held_by": "no bond or hydrogen bond, going by distances", "shortest_distances_Å": {"its O to an inhibitor's H": 2.34}, "height_of_its_Mo_above_the_undisturbed_layer's_highest_heavy_atom_Å": 0.2, "bader_charge_of_the_bound_molecule_e": -0.05, "binding_energy_eV": {"r²SCAN+rVV10": -0.63, "rev-vdW-DF2": -0.5, "optB88-vdW": -0.73, "HSE06-D3(BJ)": -0.73, "spread": "0.23 eV (37%)"}, "vibrations": "estimated", "desorption": {"log10_prefactor_per_second_at_400_C": 16.4, "log10_rate_constant_per_second": {"r²SCAN+rVV10": [11.7, 12.8, "at once"], "rev-vdW-DF2": [13.0, "at once", "at once"], "optB88-vdW": [10.7, 12.0, 12.8], "HSE06-D3(BJ)": [10.8, 12.1, 12.8], "spread": [2.3, null, null]}}}, "other_reactions": [{"equation": "MoO₂Cl₂ → MoO₂Cl* + Cl*", "doubts": ["Some of these results are doubtful; see the notes after them."], "r²SCAN+rVV10": {"reaction_energy_eV": -0.7}, "notes_on_the_results": {"doubts": ["At 400 °C its product mostly falls back.", "Its saddle wasn't followed down to the reactants and the products.", "Other bonds changed too, or an inhibitor was pushed up, and the energies include that."]}}]}}, "precursor_on_a_layer_with_one_molecule_missing": {"Mo(110)": {"cell": "1.54 nm², with 127 atoms in the slab and its layer, 2×2 k-points and a cutoff of 540 eV", "not_searched": ["No further reaction was searched, since in the learned potential the precursor reacts freely with the face itself."], "whole_molecule": {"held_by": "bonding of its Mo to the face's Mo, bonding of its O to the face's Mo and bonding of its Cl to the face's Mo", "shortest_distances_Å": {"its Mo to the face's Mo": 2.38, "its O to the face's Mo": 2.07}, "height_of_its_Mo_above_the_undisturbed_layer's_highest_heavy_atom_Å": -0.3, "bader_charge_of_the_bound_molecule_e": -2.29, "binding_energy_eV": {"r²SCAN+rVV10": -5.66, "rev-vdW-DF2": -5.1, "optB88-vdW": -5.16, "spread": "0.56 eV (10%)"}, "vibrations": "estimated", "desorption": {"log10_prefactor_per_second_at_400_C": 18.2, "log10_rate_constant_per_second": {"r²SCAN+rVV10": [-35.3, -23.4, -15.8], "rev-vdW-DF2": [-29.9, -19.2, -12.4], "optB88-vdW": [-30.5, -19.6, -12.8], "spread": [5.4, 4.2, 3.4]}}}, "fastest_reaction_by_r²SCAN+rVV10_at_400_C": {"equation": "MoO₂Cl₂ → MoO₂Cl* + Cl*", "doubts": ["Some of these results are doubtful; see the notes after them."], "sort": "scission of its Mo–Cl bond", "lengths_at_its_top_Å": {"Mo–Cl, parting": 2.71}, "reaction_energy_eV": {"r²SCAN+rVV10": -5.62, "rev-vdW-DF2": -5.02, "optB88-vdW": -5.02, "spread": "0.60 eV (11%)"}, "vibrations": "from the clean face and estimated", "log10_prefactor_per_second_at_400_C": 13.2, "notes_on_the_results": {"doubts": ["By r²SCAN+rVV10 at 400 °C its product mostly falls back, so its rate rests on the assumed further step, and would be higher if that is quicker, as when its parts move apart on the metal or one of them desorbs."]}}}, "InGaZnO₄": {"note": "These take the layer as given, though r²SCAN+rVV10 doesn't show it to stay at 400 or 550 °C.", "cell": "1.16 nm², with 149 atoms in the slab and its layer, 1×1 k-points and a cutoff of 540 eV", "doubts": ["Some of these results are doubtful; see the notes after them."], "not_searched": ["The clean face's reaction O–H* + MoO₂Cl₂ → O–MoOCl₂(OH)* wasn't searched here."], "whole_molecule": {"held_by": "bonding of its Mo to the face's O, hydrogen bonding of its O to the face's H and hydrogen bonding of its Cl to the face's H", "shortest_distances_Å": {"its Cl to the face's H": 2.22, "its O to the face's H": 1.63, "its Mo to the face's O": 2.08}, "height_of_its_Mo_above_the_undisturbed_layer's_highest_heavy_atom_Å": -2.1, "bader_charge_of_the_bound_molecule_e": -0.24, "binding_energy_eV": {"r²SCAN+rVV10": -1.11, "rev-vdW-DF2": -0.81, "optB88-vdW": -1.09, "HSE06-D3(BJ)": -1.22, "spread": "0.41 eV (37%)"}, "vibrations": "estimated", "desorption": {"log10_prefactor_per_second_at_400_C": 17.0, "log10_rate_constant_per_second": {"r²SCAN+rVV10": [7.6, 9.7, 11.0], "rev-vdW-DF2": [10.4, 11.9, 12.8], "optB88-vdW": [7.7, 9.8, 11.1], "HSE06-D3(BJ)": [6.5, 8.9, 10.3], "spread": [3.9, 3.0, 2.5]}}}, "fastest_reaction_by_r²SCAN+rVV10_at_400_C": {"doubts": ["Some of these results are doubtful; see the notes after them."], "sort": "an attack at the N that anchors the inhibitor, with a ligand going to the face's Zn", "lengths_at_its_top_Å": {"Mo–Cl, parting": 2.6, "Mo–N, forming": 2.41, "Cl–Zn, forming": 2.3}, "reaction_energy_with_the_by_product_in_the_gas_eV": {"r²SCAN+rVV10": -0.25, "rev-vdW-DF2": -0.25, "optB88-vdW": -0.11, "HSE06-D3(BJ)": -0.24, "spread": "0.14 eV (56%)"}, "vibrations": "estimated", "log10_prefactor_per_second_at_400_C": 13.2, "notes_on_the_results": {"doubts": ["Its saddle wasn't followed down to the reactants and the products.", "Its saddle is so flat that the precursor's and the reacting atoms' vibrations show no unstable mode, so it may be only a shoulder.", "The surface without what leaves was built afresh from the undisturbed layer, which gave a lower form than the search's own. No path to that form was searched.", "Other bonds changed too, or an inhibitor was pushed up, and the energies include that."]}}, "other_reactions": [{"doubts": ["Some of these results are doubtful; see the notes after them."], "r²SCAN+rVV10": {"reaction_energy_eV": -0.85}, "notes_on_the_results": {"doubts": ["At 400 °C its product mostly falls back.", "Other bonds changed too, or an inhibitor was pushed up, and the energies include that."]}}], "notes_on_the_results": {"doubts": ["D3's coefficients for Mo switch near these structures, by a step of about 0.12 eV for each such atom, so HSE06-D3(BJ)'s values are less sure."]}}}, "comparison": {"about": "These are calculated steps on ideal slabs, and no forecast of whether or where a film grows, even where the methods agree. A rule that we built on such steps called 22 of 50 published cases of selective deposition rightly (44%), where always saying “no selectivity” gets 25. What follows comes from the same states as the rates above. The precursor's uptake is how often an empty site gains it for at least a second. Where the bound molecule stays that long, every collision is assumed to count, less any that a calculated saddle before that state turns back. Otherwise it's the collisions times the chance of its likeliest reaction that leaves its central atom there. It has a range where a product can fall back or carry that atom off, or where the whole molecule, if it ignored its neighbours, would fill most sites but leaves within a second, as the further step that uses that state up takes a second or no time. Where r²SCAN+rVV10 has a by-product leave within that second, its calculated exit is the further step, and gives no range. By our own criterion the inhibitor stays where a lone molecule takes the layer's form within 100 s at 100 Pa, and then can't return to the gas within a second. A form that loses an H to a metal, or an acidic one to a bare metallic nitride's N or a metal's adsorbed O (whose hop to the metal is assumed), stays instead unless it's over 0.2 eV uphill in free energy, with that H adsorbed or gone as H₂ at 0.1 Pa, and always where we lack the H's energy. The layer is then taken to be complete, unless heat removes one of its molecules, or takes one over the top of a scission on a metal (other than a β hydrogen's), within a second, which may only thin it, and the precursor then has no rate. Nor has it where a form that wouldn't last crosses such a top, or loses one of two fragments other than H, sooner than it returns to the gas. Otherwise, where no form stays the surface is taken to be clean, though a few molecules may still break there, and where only another form does, whose layer wasn't calculated, the precursor has no rate. A layer is full by our own cut-off on what a further molecule gains, and a missing molecule's site is as it was before the inhibitor came. Further bonds, cross-links and reactions of a molecule's leftover ligands are left out, and only a few sorts of loss were searched. A form that has given off a by-product is assumed not to return, though on a hydroxylated oxide it might, by taking a neighbouring OH's proton.", "the_inhibitor's_fate": {"Mo(110)": {"note": "These leave out its decomposition, which has no calculated rate.", "r²SCAN+rVV10": ["stays unless it decomposes", "stays unless it decomposes", "stays unless it decomposes"], "rev-vdW-DF2": ["stays unless it decomposes", "stays unless it decomposes", "stays unless it decomposes"], "optB88-vdW": ["stays unless it decomposes", "stays unless it decomposes", "stays unless it decomposes"]}, "InGaZnO₄": {"r²SCAN+rVV10": ["stays", "thins or decomposes", "thins or decomposes"], "rev-vdW-DF2": ["thins or decomposes", "thins or decomposes", "thins or decomposes"], "optB88-vdW": ["stays", "thins or decomposes", "thins or decomposes"], "HSE06-D3(BJ)": ["stays", "thins or decomposes", "thins or decomposes"]}}, "log10_of_the_precursor's_uptake_on_Mo(110)_over_that_on_InGaZnO₄": {"without the inhibitor": {"r²SCAN+rVV10": [0.0, "0.0 to 1.7", "0.0 to 4.4"], "rev-vdW-DF2": [0.2, "0.0 to 3.5", "0.0 to 5.9"], "optB88-vdW": [0.0, "0.0 to 1.5", "0.0 to 4.3"], "spread": [0.2, 2.0, 1.6]}}, "at_400_C": {"the inhibitor": "By r²SCAN+rVV10, on Mo(110) the inhibitor stays unless it decomposes, and on InGaZnO₄ it thins or decomposes. On Mo(110) no rate is given for the layer's loss by heat. On InGaZnO₄ heat removes a better-held molecule of the layer in about 10^-3 s (C₆H₆N* + H* → aniline, +1.4 eV), which may only thin it, as it's crowded. What that leaves can differ from the calculated gap. The film's own surface is like Mo(110), so in this model further doses of the inhibitor would fare on the film as they do there.", "without the inhibitor": "By r²SCAN+rVV10, on Mo(110) the precursor binds by 5.1 eV and stays, and is assumed to be taken up at every collision, which is an upper limit, as any barrier on its way in is left out. On Mo(110) its bound state already has a bond far longer than in the gas, and so is partly reacted. On InGaZnO₄ the precursor is taken up by reacting (MoO₂Cl₂ → MoO₂Cl* + Cl*), at about 10^2 s⁻¹, or at about 10^4 s⁻¹ if that product, which can fall back, is used up at once. On InGaZnO₄ DFT didn't search for a barrier on the way to that path's start, so the rate may be too high. Its calculated uptake is left undecided between the two by all 3 methods. It's over 1 s⁻¹ on both by all 3 methods."}}, "run_times": {"about": "Measured hours of all the calculations that this pair draws on, most of which other records share. A card is a GPU.", "programs": ["dft", "dft", "PET-MAD-S 1.6.0", "simple-dftd3 1.7"], "r²SCAN+rVV10": {"core_hours": 1157.53, "card_hours": 0.94}, "rev-vdW-DF2": {"core_hours": 154.3}, "optB88-vdW": {"core_hours": 139.05}, "HSE06-D3(BJ)": {"core_hours": 113.9}, "ωB97M-V": {"core_hours": 88.03}, "searches, and other runs": {"core_hours": 485.53, "card_hours": 0.39}}}